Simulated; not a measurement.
{"material": "amorphous SiO₂", "defect": "interstitial C", "method": "These results are calculated by density functional theory, in the hybrid HSE06 unless a key names another functional. The film is modelled by 6 periodic cells, with no surface, which were chosen from 12 for a low energy, a wide gap and few dangling bonds. First the learned potential PET-MAD-S 1.6 quenched them from the melt at about 80 K/ps, with springs to keep hot anions from pairing. r²SCAN then aged each by keeping whichever of over 100 local disturbances lowered it, and r²SCAN+rVV10 relaxed it to zero stress. Plain r²SCAN then relaxed its atoms once more. Each site is a random hollow of a cell. The film only relaxes about the defect, and isn't melted or annealed with it, so an impurity that was there during growth may be bonded otherwise. The search can move the defect by a bond or more, and to another place at each charge. Our plane-wave PAW DFT code relaxed each charge at fixed volume and spin, first in r²SCAN (500 eV) from distorted starts and from the neighbouring charges' structures, and then in HSE06 (450 eV) from the best of those, at the k-point (¼, ¼, ¼), with Γ too for the band edges. Spin–orbit coupling and zero-point motion are left out. Charged cells have Kumagai and Oba's correction, and vertical levels that of Gake et al., both in our own code, with the film's dielectric constants from perturbation theory in r²SCAN, at Γ in one to three of its cells.", "known_error": "In our tests, mostly on vacancies, H and main-group guests in oxides and nitrides, a site's thermodynamic level in HSE06 moved by 0.05 eV in VASP at the same structures (root mean square), by 0.2 in a cell four times as large, and by 0.2 with 60% more starts, which moved a mean of six sites by 0.1. Most hardly moved, and a few by 1 eV or more. Those starts moved HSE06's vertical levels by 0.4 eV, and formation energies in both HSE06 and r²SCAN by 0.2, apart from two sites in Si₃N₄. Where we compared them, HSE06's gaps of such cells lay from about 1.5 eV under measured ones (SiO₂ and AlN) to about 1 over (Nb₂O₅), so whether a level near an edge is in a real film's gap isn't settled.", "check_against_measurements": "In HSE06, eleven vertical levels in amorphous oxides were 0.9 eV from measured absorption, photoemission and detrapping energies (root mean square), which misses our bar of 0.6, though an absorption also has the attraction that these leave out. The error in a change was 1.2 eV, against 2.1 for predicting none. HSE06's thermodynamic levels in two silicate glasses failed against redox potentials in melts: under 80% of pairs were in order, and changes were worse than predicting none. A melt compensates each charge and these cells don't, and the errors follow the defect's charge, by about 1 eV for each unit.", "warnings": ["Some of these results are doubtful; see the notes after them."], "definitions": "A level is the Fermi level at which two relaxed charges are equal in energy, whatever barrier lies between them. A vertical level keeps the atoms of its first charge, and has no attraction between electron and hole. Each method's edges are its own highest filled and lowest empty levels of the same cell with nothing added. They can be tail states, and they and the film's own traps can lie on the miscoordinated atoms that a fast quench leaves. U is the level at which a charge gains an electron less that at which it loses one. It is given only at sites where every carrier is on or beside the defect, and the spin on the C changes in both steps with no bond between anions made or broken, so its mean needn't be the difference of the mean levels. A carrier counts as spread if under about half of it lies in a sphere of 15 atoms' volume. So small a cell can't hold a shallow, hydrogen-like state. A state with no unpaired electron is spin-restricted. Each method has its own state of each charge, which is the lowest that it found, except that one with a spread carrier has to be 0.7 eV lower to count, and one with a carrier trapped elsewhere 0.5 eV. Charges that weren't tried can be lower, as the film itself can trap further carriers. A bond is any contact within 0.45 Å of the covalent radii's sum that no third atom bridges at over 80°. Formation energies have the Fermi level at the method's own valence edge, and exchange atoms with graphite. They leave out what the glass itself gained, where undoing the defect shows a gain. If the C held all the change, its formal valence would be the charge. An atom's spin or share is that in its Voronoi cell.", "charges_tried": ["+2", "+1", "0", "−1", "−2"], "charges_left_out_as_too_large_for_the_cell": ["+4", "+3", "−3", "−4"], "site": "4 of 6", "place_angstrom": [5.67, 10.2, 8.41], "the_host_cells_atoms_by_number_of_bonds_in_r2scan": {"O": {"2": 72}, "Si": {"4": 36}}, "structure_before_relaxing_made_from_the_r2scan_host": {"lattice_angstrom": [[11.41, 0.223, 0.147], [0.223, 12.046, -0.093], [0.147, -0.094, 12.041]], "positions_angstrom": {"O1": [6.45, 6.72, 9.76], "O2": [2.23, 5.91, 9.3], "O3": [4.02, 2.93, 5.45], "O4": [10.4, 8.56, 7.47], "O5": [5.74, 7.65, 3.22], "O6": [7.11, 5.96, 4.76], "O7": [0.32, 7.21, 5.34], "O8": [8.82, 6.35, 10.98], "O9": [1.37, 2.46, 5.57], "O10": [2.19, 7.84, 0.59], "O11": [10.82, 7.59, 9.81], "O12": [8.54, 3.82, 3.38], "O13": [9.56, 9.75, 0.67], "O14": [0.62, 6.13, 2.06], "O15": [2.11, 3.49, 10.1], "O16": [2.99, 0.72, 0.73], "O17": [9.32, 1.79, 11.4], "O18": [7.53, 3.39, 10.34], "O19": [2.1, 5.39, -0.1], "O20": [8.38, 8.29, 9.2], "O21": [4.98, 0.57, 4.84], "O22": [0.73, 9.84, 1.33], "O23": [10.17, 10.09, 9.67], "O24": [11.16, 5.97, 7.54], "O25": [3.62, 11.52, 2.97], "O26": [10.0, 3.88, 6.52], "O27": [7.49, 8.54, 4.92], "O28": [10.43, 8.42, 2.69], "O29": [8.2, 3.86, 0.78], "O30": [3.13, 5.92, 2.19], "O31": [2.86, -0.24, 10.22], "O32": [2.95, 11.1, 7.57], "O33": [11.42, 5.29, 10.76], "O34": [10.65, 7.32, 0.34], "O35": [8.27, 2.16, 5.46], "O36": [7.47, 8.48, 11.68], "O37": [3.11, 10.21, 0.08], "O38": [9.35, 5.94, 2.15], "O39": [6.85, 1.59, 12.06], "O40": [8.44, 2.44, 8.03], "O41": [0.8, 11.22, 8.96], "O42": [5.89, 10.27, 3.75], "O43": [2.76, 7.3, 4.4], "O44": [5.35, 11.64, 11.32], "O45": [9.19, 6.81, 5.99], "O46": [11.1, 11.71, 11.49], "O47": [2.26, 4.69, 4.49], "O48": [6.73, 4.58, 8.16], "O49": [2.59, 4.38, 7.09], "O50": [1.54, 11.88, 5.49], "O51": [7.61, 9.15, 2.22], "O52": [5.39, 0.44, 1.81], "O53": [3.8, 2.08, 2.99], "O54": [6.28, 2.6, 3.87], "O55": [11.81, 1.99, 10.95], "O56": [10.29, 11.2, 2.79], "O57": [11.46, 3.49, 8.66], "O58": [3.84, 10.42, 5.31], "O59": [6.74, 5.4, 2.25], "O60": [1.11, 9.35, 10.81], "O61": [11.14, 1.33, 4.03], "O62": [2.44, 7.03, 6.97], "O63": [10.72, 1.42, 1.46], "O64": [1.68, 9.3, 5.96], "O65": [4.7, 5.42, 4.09], "O66": [1.8, 1.4, 8.53], "O67": [9.22, 4.8, 8.84], "O68": [4.54, 5.96, 8.07], "O69": [8.6, 1.27, 3.06], "O70": [7.46, 11.13, 0.4], "O71": [6.77, 7.05, 7.12], "O72": [10.57, 1.37, 6.57], "Si73": [7.89, 2.45, 3.93], "Si74": [8.23, 4.77, 2.11], "Si75": [3.82, 0.72, 2.11], "Si76": [6.12, 0.23, 0.39], "Si77": [1.97, 6.35, 1.17], "Si78": [8.0, 2.65, 11.69], "Si79": [2.95, 5.78, 7.85], "Si80": [3.76, 11.54, 11.54], "Si81": [0.41, 1.15, 5.37], "Si82": [2.25, 11.88, 8.77], "Si83": [7.95, 3.77, 8.85], "Si84": [1.83, 7.72, 5.65], "Si85": [2.46, 10.69, 6.08], "Si86": [10.61, 7.2, 6.61], "Si87": [1.05, 2.46, 9.49], "Si88": [10.56, 6.99, 1.92], "Si89": [4.66, 11.19, 4.19], "Si90": [10.52, 4.55, 7.9], "Si91": [2.54, 3.59, 5.66], "Si92": [7.95, 9.63, 0.71], "Si93": [9.93, 8.66, 9.0], "Si94": [10.43, 6.55, 10.97], "Si95": [10.15, 0.79, 2.86], "Si96": [11.5, 10.68, 10.33], "Si97": [10.6, 9.87, 1.92], "Si98": [6.05, 6.09, 3.54], "Si99": [10.74, 1.23, 11.89], "Si100": [1.75, 9.32, 0.18], "Si101": [3.17, 5.84, 3.8], "Si102": [6.7, 8.92, 3.54], "Si103": [7.73, 7.46, 10.43], "Si104": [1.66, 4.98, 10.49], "Si105": [4.8, 2.09, 4.31], "Si106": [9.32, 2.41, 6.65], "Si107": [7.63, 7.13, 5.74], "Si108": [6.13, 6.09, 8.27], "C109": [5.67, 10.2, 8.41]}}, "gap_in_hse06_ev": 7.47, "gap_in_r2scan_ev": 6.37, "levels": [{"charges": "+2/+1", "above_valence_edge_in_hse06_ev": 2.27, "below_conduction_edge_in_hse06_ev": 5.2, "above_valence_edge_in_r2scan_ev": 1.27}, {"charges": "+1/0", "above_valence_edge_in_hse06_ev": 2.23, "below_conduction_edge_in_hse06_ev": 5.24, "above_valence_edge_in_r2scan_ev": 1.47}, {"charges": "0/−1", "above_valence_edge_in_hse06_ev": 6.27, "below_conduction_edge_in_hse06_ev": 1.2, "above_valence_edge_in_r2scan_ev": 5.29}, {"charges": "−1/−2", "above_valence_edge_in_hse06_ev": 7.7, "below_conduction_edge_in_hse06_ev": -0.22, "above_valence_edge_in_r2scan_ev": 6.78, "notes_on_hse06": ["Here it lies above the conduction edge, so charge −2 is at best metastable."]}, {"charges": "+2/0", "above_valence_edge_in_hse06_ev": 2.25, "below_conduction_edge_in_hse06_ev": 5.22, "above_valence_edge_in_r2scan_ev": 1.37}], "vertical_levels": [{"from_charge": "+2", "to_charge": "+1", "above_valence_edge_in_hse06_ev": 4.77, "below_conduction_edge_in_hse06_ev": 2.7}, {"from_charge": "+1", "to_charge": "+2", "above_valence_edge_in_hse06_ev": -1.35, "below_conduction_edge_in_hse06_ev": 8.83, "notes_on_hse06": ["Here it lies within the valence band."]}, {"from_charge": "+1", "to_charge": "0", "above_valence_edge_in_hse06_ev": 3.53, "below_conduction_edge_in_hse06_ev": 3.94}, {"from_charge": "0", "to_charge": "+1", "above_valence_edge_in_hse06_ev": 1.07, "below_conduction_edge_in_hse06_ev": 6.41}, {"from_charge": "0", "to_charge": "−1", "above_valence_edge_in_hse06_ev": 7.58, "below_conduction_edge_in_hse06_ev": -0.1, "notes_on_hse06": ["Here it lies within the conduction band."]}, {"from_charge": "−1", "to_charge": "0", "above_valence_edge_in_hse06_ev": 4.94, "below_conduction_edge_in_hse06_ev": 2.53}, {"from_charge": "−2", "to_charge": "−1", "above_valence_edge_in_hse06_ev": 4.75, "below_conduction_edge_in_hse06_ev": 2.73}], "u_by_charge_in_hse06_ev": {"+1": -0.04, "0": 4.04, "−1": 1.42}, "states_in_hse06": [{"charge": "+2", "unpaired_electrons": 0, "carriers": "on or beside the defect", "lowest_of_the_charges_tried_at_fermi_levels": "below 2.25 eV", "formation_energy_in_r2scan_ev": 1.25, "correction_included_in_hse06_ev": 1.81, "bonds_of_the_added_C": "O at 1.11, Si at 2.01 Å", "unpaired_electrons_tried_in_either_method": [0, 2], "starts": {"HSE06": 1, "r²SCAN": 17}, "largest_force_ev_per_angstrom": 0.013, "relaxed_positions_of_atoms_that_moved_over_0.15_angstrom": {"O1": [6.47, 6.91, 9.73], "O2": [2.25, 6.06, 9.08], "O3": [4.12, 2.91, 5.7], "O4": [10.12, 8.5, 7.32], "O6": [7.05, 5.82, 4.79], "O8": [8.82, 6.52, 10.88], "O10": [2.25, 7.89, 0.81], "O11": [10.78, 7.76, 9.72], "O13": [9.44, 9.88, 0.8], "O15": [2.01, 3.63, 10.01], "O16": [2.73, 0.41, 1.45], "O17": [9.13, 1.42, 11.57], "O18": [7.51, 3.13, 10.42], "O19": [2.12, 5.64, -0.35], "O20": [8.37, 8.69, 9.38], "O21": [5.32, 0.6, 5.22], "O23": [10.54, 10.25, 9.24], "O25": [3.59, 11.34, 3.8], "O27": [7.63, 8.37, 4.96], "O30": [3.13, 5.63, 1.98], "O31": [2.59, 0.36, 10.87], "O32": [5.33, 12.07, 8.33], "O33": [11.42, 5.47, 10.57], "O36": [7.4, 8.51, 11.82], "O39": [6.71, 1.63, 12.49], "O41": [1.62, 10.82, 8.96], "O42": [5.87, 10.08, 4.34], "O43": [2.73, 6.98, 4.16], "O44": [5.1, 11.9, 11.65], "O45": [9.32, 6.61, 5.75], "O46": [11.43, 11.8, 11.1], "O47": [2.36, 4.37, 4.28], "O48": [6.62, 4.55, 8.42], "O49": [2.61, 4.61, 6.9], "O51": [7.44, 9.33, 2.37], "O52": [5.24, 0.11, 2.2], "O53": [3.79, 1.84, 3.45], "O55": [11.52, 2.28, 11.02], "O56": [10.33, 11.16, 2.96], "O58": [3.88, 10.81, 6.08], "O60": [1.08, 9.17, 10.85], "O62": [2.6, 7.29, 6.77], "O63": [10.76, 1.17, 1.41], "O64": [2.01, 9.3, 5.03], "O65": [4.74, 5.23, 3.9], "O66": [1.61, 1.42, 8.71], "O68": [4.62, 6.12, 7.94], "O70": [7.27, 11.15, 0.47], "O71": [7.05, 6.89, 7.18], "Si75": [3.74, 0.47, 2.67], "Si76": [5.97, 0.26, 0.72], "Si78": [7.95, 2.49, 11.84], "Si79": [3.03, 5.99, 7.67], "Si80": [3.55, 11.65, 11.99], "Si82": [2.38, 12.16, 9.27], "Si83": [7.88, 3.69, 8.96], "Si84": [1.93, 7.69, 5.36], "Si85": [2.52, 10.77, 5.15], "Si87": [0.85, 2.62, 9.56], "Si89": [4.96, 11.2, 4.92], "Si92": [7.83, 9.69, 0.84], "Si93": [9.9, 8.81, 8.88], "Si94": [10.43, 6.71, 10.88], "Si96": [11.81, 10.57, 10.15], "Si101": [3.2, 5.55, 3.58], "Si102": [6.71, 8.83, 3.71], "Si103": [7.72, 7.65, 10.46], "Si104": [1.65, 5.18, 10.28], "Si105": [4.95, 2.09, 4.59], "Si107": [7.75, 6.94, 5.72], "C109": [4.24, 12.03, 8.53]}}, {"charge": "+1", "unpaired_electrons": 1, "carriers": "on or beside the defect", "formation_energy_in_r2scan_ev": 2.52, "correction_included_in_hse06_ev": 0.51, "bonds_of_the_added_C": "O at 1.16, Si at 2.00, Si at 2.13 Å", "atoms_with_most_spin": [{"atom": "O1", "spin": 0.43, "from_the_added_atom_angstrom": 1.2, "bonds": "C at 1.16 Å"}, {"atom": "C109", "spin": 0.21}, {"atom": "Si108", "spin": 0.12, "from_the_added_atom_angstrom": 2.1, "bonds": "O at 1.57, O at 1.59, O at 1.59, C at 2.13 Å"}, {"atom": "Si103", "spin": 0.11, "from_the_added_atom_angstrom": 2.0, "bonds": "O at 1.59, O at 1.60, O at 1.61, C at 2.00 Å"}], "unpaired_electrons_tried_in_either_method": [1], "starts": {"HSE06": 1, "r²SCAN": 21}, "largest_force_ev_per_angstrom": 0.025, "relaxed_positions_of_atoms_that_moved_over_0.15_angstrom": {"O1": [5.27, 6.46, 10.7], "O36": [7.54, 8.54, 11.85], "O51": [7.69, 9.28, 2.35], "O68": [4.5, 5.86, 7.86], "Si92": [8.03, 9.75, 0.85], "Si103": [7.86, 7.55, 10.65], "Si108": [6.06, 5.92, 8.01], "C109": [6.19, 6.64, 10.01]}}, {"charge": "0", "unpaired_electrons": 0, "carriers": "on or beside the defect", "lowest_of_the_charges_tried_at_fermi_levels": "above 2.25 eV and below 6.27 eV", "formation_energy_in_r2scan_ev": 3.99, "bonds_of_the_added_C": "O at 1.21, Si at 1.92, Si at 1.95 Å", "unpaired_electrons_tried_in_either_method": [0, 2], "starts": {"HSE06": 1, "r²SCAN": 24}, "largest_force_ev_per_angstrom": 0.018, "relaxed_positions_of_atoms_that_moved_over_0.15_angstrom": {"O1": [5.15, 6.58, 10.64], "O36": [7.56, 8.52, 11.87], "O51": [7.71, 9.29, 2.36], "O68": [4.5, 5.81, 7.82], "Si92": [8.03, 9.72, 0.84], "Si103": [7.76, 7.49, 10.64], "Si108": [6.05, 5.97, 8.15], "C109": [6.16, 6.67, 9.97]}}, {"charge": "−1", "unpaired_electrons": 1, "carriers": "on or beside the defect", "lowest_of_the_charges_tried_at_fermi_levels": "above 6.27 eV", "formation_energy_in_r2scan_ev": 9.27, "correction_included_in_hse06_ev": 0.39, "bonds_of_the_added_C": "O at 1.30, Si at 1.81, Si at 1.84 Å", "atoms_with_most_spin": [{"atom": "O1", "spin": 0.41, "from_the_added_atom_angstrom": 1.3, "bonds": "C at 1.30 Å"}, {"atom": "C109", "spin": 0.38}], "unpaired_electrons_tried_in_either_method": [1, 3], "starts": {"HSE06": 1, "r²SCAN": 21}, "largest_force_ev_per_angstrom": 0.04, "relaxed_positions_of_atoms_that_moved_over_0.15_angstrom": {"O1": [5.27, 6.04, 10.74], "O36": [7.56, 8.48, 11.84], "O48": [6.71, 4.48, 8.0], "O51": [7.7, 9.29, 2.33], "O68": [4.52, 5.8, 7.76], "Si103": [7.66, 7.41, 10.58], "C109": [6.17, 6.57, 9.98]}}, {"charge": "−2", "unpaired_electrons": 0, "carriers": "on or beside the defect", "formation_energy_in_r2scan_ev": 16.05, "correction_included_in_hse06_ev": 1.53, "bonds_of_the_added_C": "O at 1.51, Si at 1.77, Si at 1.86, Si at 1.96 Å", "other_minima": [{"uncorrected_energy_over_this_in_hse06_ev": 0.92, "unpaired_electrons": 2}], "unpaired_electrons_tried_in_either_method": [0, 2], "starts": {"HSE06": 2, "r²SCAN": 25}, "largest_force_ev_per_angstrom": 0.038, "relaxed_positions_of_atoms_that_moved_over_0.15_angstrom": {"O1": [6.26, 6.34, 10.83], "O2": [2.47, 5.79, 9.3], "O4": [10.22, 8.58, 7.53], "O5": [5.82, 7.67, 3.04], "O6": [7.26, 6.03, 4.52], "O7": [0.28, 7.36, 5.39], "O8": [8.98, 6.27, 11.18], "O17": [9.17, 1.59, 11.43], "O18": [7.45, 3.26, 10.25], "O20": [8.27, 8.2, 9.37], "O27": [7.53, 8.6, 4.79], "O33": [11.6, 5.36, 10.77], "O34": [10.83, 7.39, 0.33], "O36": [7.59, 8.36, 11.76], "O40": [8.49, 2.64, 8.12], "O41": [0.78, 11.07, 8.91], "O48": [6.96, 4.53, 7.44], "O51": [7.64, 9.36, 2.2], "O52": [5.37, 0.28, 1.76], "O55": [11.63, 2.11, 11.0], "O66": [1.61, 1.38, 8.6], "O68": [4.55, 5.8, 7.62], "O70": [7.45, 11.11, 0.22], "O71": [6.65, 7.12, 6.83], "Si83": [7.75, 4.21, 8.92], "Si93": [9.77, 8.61, 9.09], "Si98": [6.12, 6.12, 3.39], "Si103": [7.68, 7.12, 10.54], "Si104": [1.8, 4.95, 10.51], "Si106": [9.26, 2.55, 6.74], "Si107": [7.65, 7.17, 5.59], "Si108": [6.16, 5.91, 7.88], "C109": [6.82, 5.83, 9.52]}}], "notes_on_the_results": {"warnings": ["HSE06 often shares a hole between two O in silica, as at five of our six sites of Al there, where spin resonance finds it on one."]}}